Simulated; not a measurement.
{"formula": "Ca3In2Bi4", "space_group": "Pnnm", "property": "plasma frequency and Fermi velocity", "method": {"name": "r²SCAN+rVV10", "program": "The DFT code and BoltzTraP2 26.3.1", "known_error": "In our tests on 28 metals, its plasma frequencies missed the measured ones by 13% in the median and were mostly too high, most of all in the magnets Fe and FeSn, at 1.7 and 2.6 times the measured."}, "notes": ["BoltzTraP2 interpolated the bands from 1160 irreducible k-points. The sums over the Fermi surface are at 300 K, without spin–orbit coupling. The plasma frequency is Drude's, unscreened. All electrons are taken to have one mean free path λ, which isn't calculated. Correlations that make electrons heavier are left out."], "caution": "Some of these results are doubtful; see the notes after them.", "structure": {"cell": {"a": 7.034, "b": 17.228, "c": 4.795}, "sites": [["Ca", "2a", 0, 0, 0], ["Ca", "4g", 0.3002, 0.194, 0], ["In", "4g", 0.1459, 0.4101, 0], ["Bi", "4g", 0.2108, 0.824, 0], ["Bi", "4g", 0.2673, 0.5742, 0]], "relaxed_in": "r²SCAN+rVV10", "starting_structure": "a calculated one from the Alexandria database"}, "values": {"plasma_frequency_eV": 0.45, "rms_fermi_velocity_1e5_m_per_s": 2.89, "resistivity_times_mean_free_path_1e-16_ohm_m2": 748, "lowest_plasma_frequency_eV": 0.44, "highest_plasma_frequency_eV": 0.47, "resistivity_times_mean_free_path_along_best_axis_1e-16_ohm_m2": 738, "resistivity_times_mean_free_path_along_worst_axis_1e-16_ohm_m2": 764}, "ground_state": {"method": "r²SCAN+rVV10", "program": "dft", "energy_above_hull_meV_per_atom": 4, "magnetic_order": "none"}, "notes_on_the_results": {"notes": ["The plasma frequency is 0.47 eV along c, 0.45 along b and 0.44 along a, with a root mean square of 0.45. On their own k-mesh, these sums have 0.030 states per eV and atom at the Fermi level.", "The resistivity times λ is 738 × 10⁻¹⁶ Ω m² along b, 742 along c and 764 along a, with a harmonic mean of 748.", "In this method it has few carriers, whose number rests on a slight overlap of the bands, so these figures are only rough.", "The remaining notes are on the crystal's structure and ground state.", "The ground state's bands, in r²SCAN+rVV10, touch or overlap only slightly, and that functional can close a real gap.", "Spin–orbit coupling takes the ground state's density of states at the Fermi level from 0.03 to 0.10 per eV per atom."]}, "run_times": {"this_property": ["r²SCAN+rVV10 single point with band energies, 9 runs (18 atoms, 80 k-points): from 21 s (bands at 36 k-points) to 2.6 min (bands at 1,160 k-points) on 16 vCPUs (AMD EPYC), summing to 9.6 min.", "BoltzTraP2, band interpolation and Boltzmann transport, 5 runs (18 atoms, 6 bands): from 2 s (36 irreducible k-points) to 7 s (1,160 irreducible k-points) on 4 vCPUs (AMD EPYC), summing to 16 s.", "Together these used 2.6 vCPU-hours."]}}